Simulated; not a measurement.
{"formula": "VTe2", "space_group": "C2/m", "property": "Bader charges", "method": {"name": "r²SCAN+rVV10, with Bader's analysis of the density", "program": "our DFT code", "known_error": "In our tests on over 100 crystals, our DFT code's and VASP's mean charges of an element differed by 0.01 e in the median, and by about 0.3 e at most, in perchlorates, where our DFT code's match a calculation with all the electrons."}, "notes": ["A Bader charge is not an oxidation state: in a salt it's usually smaller, and in an alloy it also counts how the atoms share the space.", "Our own script averages the atoms' charges, and gives any maximum of the density on a bond between two like atoms of a non-metal or metalloid to those atoms.", "Electrons between the atoms, as in an electride, count as an atom's unless the density has a maximum there.", "The values leave out spin–orbit coupling.", "The remaining notes are on the crystal's structure and ground state.", "r²SCAN+rVV10 can give a metal moments that are too large, or that the real one lacks, and can choose the wrong order.", "r²SCAN's large moments on V made several metals' volumes over 5% too large in our tests."], "caution": "The crystal's structure or ground state is in some doubt; see the notes after the results.", "values": {"mean_charges_e": {"V": 1.14, "Te": -0.57}, "mean_basin_volumes_Å3": {"V": 11.5, "Te": 33.1}}, "structure": {"cell": {"a": 6.256, "b": 3.823, "c": 6.493, "beta": 90.73}, "sites": [["V", "2a", 0, 0, 0], ["Te", "4i", 0.3335, 0, 0.7443]], "relaxed_in": "r²SCAN+rVV10", "starting_structure": "a calculated one from the Materials Project"}, "ground_state": {"method": "r²SCAN+rVV10", "program": "our DFT code", "energy_above_hull_meV_per_atom": 99, "magnetic_order": "ferromagnetic", "kind_of_order_is_decided_in_this_method": false}, "notes_on_the_results": {"notes": ["The remaining notes are on the crystal's structure and ground state.", "The crystal's relaxation began in space group P-3m1 with 3 atoms in the primitive cell, and didn't keep that symmetry.", "The crystal lies 99 meV per atom above another structure of this formula, one built by analogy with a form of MnTe₂, in space group Pa-3.", "The magnetic order is undecided, since the lowest states are too close to rank with confidence."]}, "run_times": {"this_property": ["Our DFT code, r²SCAN+rVV10 single point with Bader charges (3 atoms, 2,916 k-points, spin-polarised): 63 s on 16 vCPUs (Intel Xeon)."]}}